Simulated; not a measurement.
{"formula": "TlAgSe2", "space_group": "P6_3/mcm", "property": "the band gap in LAK, TASK, mTASK or HLE17, semilocal stand-ins for a hybrid", "method": {"name": "a meta-GGA made for gaps, starting from the crystal as relaxed in r²SCAN+rVV10", "program": "VASP 6.6.1", "settings": {"functional": "LAK"}, "run_in": "LAK", "in_general": "Each meta-GGA is self-consistent on the ground state's structure and magnetic order, without spin–orbit coupling. Against measured gaps, our mean signed errors for s–p semiconductors and for insulators over 4.5 eV were: TASK +0.1 and −0.5 eV, mTASK +0.4 and +0.5, LAK −0.2 and −2.4, HLE17 −0.3 and −1.7, and r²SCAN −0.6 and −2.5. All were low for oxides with empty d shells, and TASK averaged −0.7 in oxides and fluorides. VASP gives the levels, and our own scripts find the band edges. Any check in GPAW calls Libxc through a wrapper of our own for LAK and HLE17, and makes some of its PAW files afresh."}, "caution": "Some of these results are doubtful; see the notes after them.", "values": {"band_gap_in_LAK_in_eV": 0, "excess_of_the_least_direct_gap_over_the_band_gap_in_LAK_in_eV": null}, "structure": {"cell": {"a": 10.158, "c": 7.409}, "sites": [["Tl", "2a", 0, 0, 0.25], ["Tl", "4c", "1/3", "2/3", 0.25], ["Ag", "6g", 0.2939, 0, 0.25], ["Se", "12i", 0.2034, 0.4068, 0]], "relaxed_in": "r²SCAN+rVV10", "starting_structure": "a measured one from the Crystallography Open Database"}, "notes_on_the_results": {"notes": ["Band gap in LAK, by VASP, on the structure that r²SCAN+rVV10 gave: none, as the valence and conduction bands overlap, by at least 0.10 eV. It was run without spin, as the ground state has no moments, so a gap that needs moments, as a Mott insulator's does, would be missed.", "Band gap in r²SCAN+rVV10 itself, by our DFT code in the ground state: none, as the valence and conduction bands overlap, by at least 0.09 eV."], "on_the_method": {"caveats": ["This structure dates from 1965 and is probably wrong: it has flat rings of six Se, and most of its Tl has no bond to Se."]}}, "run_times": {"this_calculation": ["VASP, LAK ground state and band-edge search (24 atoms, 45 k-points): 32 min on 16 vCPUs (AMD EPYC)."]}}